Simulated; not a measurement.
{"material": "amorphous In₃₈Zn₃₈Al₂₄ oxide", "family": "amorphous oxide semiconductors", "design": {"base": "Zn", "second": "Al", "second_percent": 24, "third": "In", "third_percent": 38, "fourth": null, "fourth_percent": 0}, "nominal_atomic_percent": {"Al": 10.39, "In": 16.45, "O": 56.71, "Zn": 16.45}, "method": "One cell of this glass, which learned potentials quenched from the melt and DFT then relaxed. One cell's values scatter about the glass's. Springs kept the hot anions from pairing. So fast a quench leaves more disorder than a real glass has, and the composition may really crystallise or unmix. VASP then calculated the cells in r²SCAN+rVV10 at one k-point, without spin. A cell counts as relaxed if no force is over 0.15 eV/Å. A learned potential proposes how the ions follow a strain or a field, and directions in which it slides are pinned. That can leave one cell's modulus a fifth too high. The moduli are Voigt's averages, an upper bound. Neighbours are counted within 1.32 times the cation's usual distance to its three nearest anions, and their means are over the cations. The mean bond length averages each kind of bond's median. The formation energy is from the elements' crystals and molecules, whose runs had their own cutoff and k-meshes, with no correction. The electrons' responses are plain r²SCAN's. ε∞ is from our DFT code, by perturbation theory on a 3×3×3 mesh, with the cells as VASP had relaxed them. The ions' part of κ is VASP's, with Born charges from a finite field at one k-point. The spectrum is VASP's, of independent electrons on a 3×3×3 mesh, with the empty bands raised by HSE06's shift. Tauc's line is fitted where α is 30,000 to 200,000 per cm, and no gap is given where it ends well below the cells' lowest transitions. The index is at 633 nm, from our DFT code's ε∞, with that spectrum's dispersion.", "check_against_measurements": {"summary": "Against measurements on dense films and bulk glasses of oxides and oxynitrides, this method's mean error, and its root-mean-square error in a change, were: density 1% low and 5% (45 cases); Young's modulus 18% low and 21% (29 cases); index 1% high and 3% (34 cases); dielectric constant κ 3% low and 37% (76 cases); Tauc gap 13% low and 23% (31 cases, and 1 with no value). Over amorphous materials of all sorts, they were 1% high and 2% for 50 bond lengths, and 1% high and 13% for 53 coordination numbers. No formation energy or thermal conductivity was compared. Those cases had ε∞ from VASP's finite field at one k-point, so the index and κ with our DFT code's ε∞ haven't been compared with measurements.", "properties": {"density": {"bar": "met", "least_change_taken_as_resolved": "12%"}, "Young's modulus": {"bar": "missed, with an error in a change of 21% (23% among films), against a bar of 11% and 64% for predicting no change", "least_change_taken_as_resolved": "26%"}, "refractive index": {"bar": "missed, with an error in a change of 4.1% among films, against a bar of 3.5% and 19% for predicting no change", "least_change_taken_as_resolved": "7%"}, "dielectric constant κ": {"bar": "missed, with an error in a change of 37% (45% among films), against a bar of 15% and 90% for predicting no change", "least_change_taken_as_resolved": "57%"}, "mean bond length": {"bar": "missed, with an error in a change of 2.7% among films, against a bar of 2% and 22% for predicting no change", "least_change_taken_as_resolved": "4%"}, "mean coordination number": {"bar": "missed, with an error in a change of 13% (15% among films), against a bar of 10% and 69% for predicting no change", "least_change_taken_as_resolved": "17%"}}}, "atoms_in_the_cell": {"Al": 10, "In": 16, "O": 55, "Zn": 16}, "density_g_per_cm3": 5.709, "youngs_modulus_gpa": 109.007, "mean_coordination": 4.881, "mean_bond_length_angstrom": 2.021, "formation_energy_ev_per_atom": -2.071, "static_dielectric_constant": 14.993, "refractive_index": 2.036, "bulk_modulus_gpa": 108.243, "shear_modulus_gpa": 40.914, "electronic_dielectric_constant": 3.971, "hse06_gap_between_levels_at_gamma_ev": 2.821, "failures": [], "structure_from_the_learned_potential": {"cubic_cell_side_angstrom": 10.578, "positions_angstrom": {"Al": [[10.427, 8.165, 4.914], [7.329, 9.759, 8.188], [7.044, 4.173, 6.853], [0.443, 0.008, 3.088], [6.921, 5.452, 3.883], [1.933, 6.63, 7.66], [6.297, 1.812, 8.767], [8.964, 8.915, 0.236], [4.175, 0.332, 8.746], [1.683, 4.185, 5.479]], "In": [[1.697, 0.573, 6.147], [4.59, 4.415, 9.142], [8.905, 1.691, 7.153], [6.661, 2.122, 4.382], [3.405, 9.07, 2.196], [5.898, 8.403, 3.9], [0.983, 7.29, 1.937], [3.429, 4.81, 2.597], [8.58, 4.562, 9.651], [5.753, 6.68, 1.395], [0.457, 3.325, 2.122], [6.106, 0.178, 1.327], [6.54, 3.643, 1.158], [9.259, 1.166, 0.303], [1.665, 9.428, 9.89], [3.302, 2.039, 0.514]], "O": [[1.164, 5.508, 6.55], [5.307, 6.373, 9.928], [7.498, 5.539, 0.607], [3.314, 7.206, 6.627], [6.373, 8.312, 7.403], [5.687, 4.836, 2.711], [4.412, 3.87, 0.576], [5.491, 8.816, 1.763], [10.295, 5.421, 9.036], [2.59, 2.905, 2.375], [8.554, 4.855, 3.332], [8.639, 9.966, 6.952], [3.489, 10.492, 6.995], [10.235, 9.942, 10.068], [5.187, 4.571, 7.131], [1.07, 8.009, 8.402], [9.676, 7.553, 1.077], [8.118, 10.171, 1.161], [9.249, 3.23, 0.595], [6.702, 1.951, 2.308], [0.533, 3.729, 4.238], [1.345, 9.446, 2.123], [2.133, 2.782, 6.578], [5.307, 1.003, 10.193], [6.873, 2.425, 7.144], [4.659, 1.832, 4.96], [1.649, 0.74, 4.148], [6.837, 4.115, 5.079], [8.646, 1.697, 4.966], [3.978, 0.548, 1.96], [3.955, 9.108, 4.323], [6.077, 6.614, 5.107], [1.282, 5.238, 1.518], [7.212, 7.071, 2.936], [9.811, 9.514, 3.915], [9.014, 3.845, 6.727], [1.616, 3.077, 10.193], [5.855, 0.164, 7.88], [2.768, 5.726, 8.967], [2.56, 0.695, 9.559], [9.339, 7.215, 5.928], [3.875, 6.836, 2.455], [2.421, 7.93, 0.518], [6.548, 10.253, 4.642], [1.042, 7.241, 4.012], [6.719, 3.42, 9.602], [7.597, 5.646, 7.821], [7.87, 8.583, 9.47], [3.945, 9.108, 9.19], [3.228, 4.679, 4.741], [0.268, 0.975, 7.634], [0.95, 9.11, 5.96], [10.471, 1.308, 2.05], [7.98, 0.947, 9.072], [4.406, 2.295, 8.387]], "Zn": [[6.82, 7.04, 8.976], [9.267, 3.678, 4.735], [2.505, 8.076, 5.036], [3.32, 1.521, 3.555], [9.858, 5.602, 7.11], [1.533, 2.243, 8.511], [5.057, 0.086, 5.86], [7.509, 7.184, 6.347], [4.156, 2.894, 6.531], [8.774, 6.174, 1.991], [4.434, 5.776, 5.779], [3.662, 7.297, 9.843], [4.441, 8.565, 7.401], [1.259, 4.969, 10.101], [10.345, 9.255, 7.631], [8.448, 10.31, 4.948]]}}, "structure_relaxed_by_dft": {"cubic_cell_side_angstrom": 10.546, "positions_angstrom": {"Al": [[10.403, 8.147, 4.916], [7.287, 9.728, 8.15], [7.0, 4.153, 6.835], [0.43, 0.011, 3.032], [6.924, 5.43, 3.856], [1.918, 6.613, 7.652], [6.256, 1.806, 8.722], [8.928, 8.89, 0.226], [4.142, 0.344, 8.729], [1.68, 4.179, 5.462]], "In": [[1.669, 0.587, 6.131], [4.587, 4.397, 9.121], [8.864, 1.668, 7.121], [6.64, 2.09, 4.392], [3.411, 9.023, 2.213], [5.9, 8.367, 3.877], [0.988, 7.259, 1.95], [3.476, 4.778, 2.592], [8.549, 4.543, 9.553], [5.753, 6.652, 1.375], [0.459, 3.334, 2.12], [6.089, 0.177, 1.322], [6.63, 3.618, 1.144], [9.238, 1.173, 0.262], [1.68, 9.397, 9.98], [3.294, 2.045, 0.529]], "O": [[1.165, 5.514, 6.512], [5.279, 6.345, 9.887], [7.491, 5.566, 0.542], [3.309, 7.187, 6.635], [6.339, 8.29, 7.363], [5.712, 4.801, 2.68], [4.414, 3.861, 0.59], [5.498, 8.777, 1.747], [10.271, 5.413, 8.996], [2.585, 2.897, 2.387], [8.543, 4.804, 3.27], [8.609, 9.932, 6.934], [3.448, 10.452, 6.991], [10.193, 9.9, 9.974], [5.169, 4.558, 7.104], [1.112, 7.996, 8.433], [9.674, 7.543, 1.06], [8.111, 10.158, 1.156], [9.077, 3.226, 0.605], [6.652, 1.937, 2.32], [0.525, 3.724, 4.229], [1.34, 9.462, 2.005], [2.097, 2.777, 6.569], [5.292, 1.028, 10.168], [6.814, 2.395, 7.077], [4.63, 1.824, 4.941], [1.629, 0.697, 4.124], [6.864, 4.103, 5.057], [8.643, 1.682, 4.943], [3.961, 0.521, 1.947], [3.97, 9.123, 4.341], [6.057, 6.585, 5.069], [1.279, 5.223, 1.528], [7.228, 7.042, 2.921], [9.803, 9.471, 3.875], [8.979, 3.807, 6.763], [1.527, 3.05, 10.229], [5.812, 0.16, 7.864], [2.756, 5.67, 8.93], [2.536, 0.703, 9.56], [9.295, 7.147, 5.844], [3.922, 6.82, 2.536], [2.461, 7.837, 0.567], [6.537, 10.23, 4.609], [1.088, 7.272, 4.008], [6.679, 3.43, 9.521], [7.57, 5.638, 7.772], [7.811, 8.573, 9.45], [3.946, 9.101, 9.219], [3.238, 4.634, 4.733], [0.253, 0.977, 7.632], [0.916, 9.094, 5.992], [10.447, 1.327, 2.002], [7.944, 0.957, 9.031], [4.354, 2.293, 8.363]], "Zn": [[6.791, 7.016, 8.943], [9.228, 3.666, 4.733], [2.51, 8.116, 5.084], [3.302, 1.496, 3.541], [9.826, 5.592, 7.063], [1.521, 2.245, 8.514], [4.981, 0.047, 5.789], [7.482, 7.176, 6.312], [4.127, 2.897, 6.497], [8.767, 6.149, 1.948], [4.418, 5.776, 5.759], [3.64, 7.266, 9.777], [4.416, 8.556, 7.412], [1.257, 4.965, 10.081], [10.344, 9.321, 7.734], [8.44, 10.253, 4.93]]}}, "run_times": ["r²SCAN response to a field in our DFT code, 4 runs (97 atoms): 23 to 30 s each on one H100."]}